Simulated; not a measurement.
{"formula": "Y4ZnTe3", "space_group": "Cmmm", "property": "phonon-limited electrical resistivity", "method": {"name": "Harmonic phonons and their coupling to the electrons by linear response in r²SCAN, without spin–orbit coupling, and then the Boltzmann equation, whose result our own script scales to the converged plasma energy", "program": "dft", "known_error": "In our tests it gave 0.35 to 1.6 times the measured resistivities of 37 compounds, and typically 0.85 times."}, "notes": ["The mesh of phonons stands for a supercell 12 Å wide. The electrons' smearing of 0.4 eV, with which the phonons were calculated, can hide a weak charge-density wave. For the sums over the Fermi surface, the phonons and their coupling were interpolated onto a much denser mesh.", "The resistivity that is given without an axis is the inverse of the conductivity's mean over directions, the mean free path is a mean too, and the plasma energy a root mean square.", "In our tests on 20 superconductors, λ in r²SCAN was typically 1.5 times the value inferred from experiment."], "caution": "Some of these results are doubtful; see the notes after them.", "structure": {"cell": {"a": 8.854, "b": 12.197, "c": 4.176}, "sites": [["Y", "4g", 0.2705, 0, 0], ["Y", "4j", 0, 0.2645, 0.5], ["Zn", "2c", 0.5, 0, 0.5], ["Te", "2d", 0, 0, 0.5], ["Te", "4e", 0.25, 0.25, 0]], "relaxed_in": "r²SCAN+rVV10", "starting_structure": "a calculated one from the Alexandria database"}, "values": {"resistivity_300K_microohm_cm": 42, "resistivity_by_axis_300K_microohm_cm": {"a": 37, "b": 39, "c": 51}, "resistivity_rise_300K_percent_per_K": 0.35, "resistivity_77K_microohm_cm": 7.6, "resistivity_of_8nm_wire_along_best_of_three_axes_300K_microohm_cm": 66, "current_weighted_mean_free_path_300K_nm": 11, "drude_lifetime_300K_fs": 20, "electronic_thermal_conductivity_by_wiedemann_franz_300K_W_per_m_K": 18, "plasma_energy_eV": 2.4, "plasma_energy_by_axis_eV": {"a": 2.6, "b": 2.5, "c": 2.2}, "root_mean_square_fermi_speed_1e6_m_per_s": 0.45, "states_of_both_spins_at_fermi_level_per_eV_per_atom": 0.32, "electron_phonon_coupling_lambda": 0.19, "transport_electron_phonon_coupling": 0.21, "phonon_energy_below_which_half_of_the_transport_coupling_lies_meV": 14, "phonon_energy_below_which_half_of_the_resistivity_at_77K_lies_meV": 12}, "ground_state": {"method": "r²SCAN+rVV10", "program": "dft", "energy_above_hull_meV_per_atom": 27, "magnetic_order": "none"}, "notes_on_the_results": {"notes": ["The values aren't for the structure given, but for the one to which it relaxes again in r²SCAN without dispersion forces, where its volume is 1.4% larger.", "In μΩ cm, the resistivity is 1207 times the transport coupling, λ_tr, over the square of the plasma energy in eV, times 0.97 for how fully 300 K excites the phonons, and times 0.99 for the rest: the current favours the states that scatter least, and the bands change within kT of the Fermi level. The rise with temperature and the value at 77 K are by Ziman's formula, which at 77 K lay 10 to 80% above the full Boltzmann equation in our tests.", "The wire is a square one along a, the best of three directions at right angles, whose walls scatter every electron diffusely. Wires in other directions may differ: in our two tests on cubic metals, they gave up to 7% more in NiAl, and about twice as much in ReO₃.", "The mean free path isn't scaled to the converged plasma energy, and its convergence with the mesh for the Fermi surface wasn't checked. With an eighth of the points on the mesh for the Fermi surface, the resistivity comes out within 1%, and the wire's differs by 1%. The full mesh's density of states is within 3% of the converged one. The phonons' own mesh wasn't refined. The phonons were calculated directly at none of the wavevectors that would double the primitive cell, so an instability there could be missed."]}, "run_times": {"this_property": ["r²SCAN single point, 2 runs (8 atoms): 10 s (54 k-points) and 26 s (384 k-points) on 4 vCPUs (Intel Xeon).", "r²SCAN relaxation (8 atoms, 168 k-points, 4 steps): 9 s on 16 vCPUs (Intel Xeon).", "r²SCAN DFPT electron–phonon coupling with its ground state, Boltzmann resistivity and Eliashberg equations (8 atoms, 243 k-points, 9-point q-mesh, 4,608-point fine k- and q-mesh): 25 min on 60 vCPUs (Intel Xeon).", "Together these used 25 vCPU-hours."]}}